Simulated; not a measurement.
{"material": "ErBi on SiGe(001)", "family": "metallic compounds on silicon and germanium", "design": {"semiconductor": "SiGe", "face": "(001)", "contact": "ErBi"}, "name": "ErBi on SiGe(001)", "semiconductor": "SiGe", "semiconductor_face": "(001)", "contact": "ErBi", "contact_structure": "relaxed from COD 1539423", "contact_space_group": "Fm-3m", "spin": "none, so any magnetic order is left out", "terminating_element": null, "segregated_element": null, "method": "Periodic cells of alternating semiconductor and contact, each with two interfaces and its own orientation of the contact, which takes the strain. The learned potential PET-MAD chose each cell's endings and arrangement. Our DFT code then relaxed all but the semiconductor's middle in r²SCAN (PAW, 480 eV). A barrier joins r²SCAN's Fermi level to the bulk's HSE06 band edges through the electrostatic potential in that middle, with spin–orbit coupling in the valence edge. It and the interface energy are means of the cell's two interfaces. The interface energy is against the bulk semiconductor and the strained contact, whose strain energy is the learned potential's, at the chemical potentials given, which are in the middle of any range that is left free, and against the pure element for any added atoms. That with no reservoir has each cell at the potentials that favour it least, of those that the two crystals allow. A relaxation has settled once its forces are under 0.12 eV/Å and the next step promises under 0.03 eV, or once they are under 0.35 eV/Å and two steps have gained under 0.03 eV.", "check_against_measurements": {"summary": "This method failed its comparison with measurements on such contacts. Against published barriers of 12 compound contacts on Si and Ge, half of them sputtered nitrides and most with one reading, it was 0.30 eV off (root mean square). The difference between two contacts was 0.36 eV off, which is worse than the 0.26 eV of predicting none, and had the right sign in only 7 of 18 pairs that differ by 0.2 eV or more. Three of the nitrides, including the worst miss, had an amorphous layer at the interface, which the calculation lacks, but it fails without them too. SiGe and interface energies are unchecked. So these values are this method's, and aren't known to be a real contact's.", "properties": {}}, "known_limit": "Where our DFT code holds a lanthanide's 4f shell in the core, it uses pslibrary's PAW files with an added f projector. That projector was set by agreement with VASP, so a repeat in VASP isn't wholly independent.", "notes": ["the 4f electrons of Er are held in the core, as for a trivalent atom", "every interface is clean and at 0 K; the search lets the outer 3 to 4 Å of each crystal mix, which for a reactive metal can take up most or all of the contact, as that may be only 11 Å thick", "the search is short and can miss the lowest arrangement, and the barriers have no image lowering or band bending", "the k-mesh is shifted to leave out the zone's centre, so states at a band's very edge aren't sampled; a negative barrier means that the Fermi level lies in the band, and its size is rough", "VASP supplied the band edges' small steps from the k-mesh to the true extrema, and the spin–orbit shift", "the learned potential was given Y in place of Er", "SiGe is an ordered crystal, which stands for the alloy with equal parts"], "electron_barrier_eV": 0.33, "hole_barrier_eV": 0.71, "hse06_band_gap_eV": 1.03, "interface_energy_J_per_m2": 0.68, "interface_energy_with_no_reservoir_J_per_m2": 1.4, "values_are": "means over the cells", "cells_without_a_result": 0, "barrier_standard_error_eV": 0.1, "barrier_standard_error_is": "from the 0.14 eV by which such a contact's cells usually scatter", "chemical_potentials_against_the_elements_eV": {"Si": 0.01, "Ge": 0.01, "Er": -1.06, "Bi": -1.06}, "cells": [{"contact_face": "(111)", "contact_strains_percent": [6.4, 2.4], "area_angstrom2": 92.2, "formula": "Bi20Er27Ge54Si48", "electron_barrier_eV": 0.42, "hole_barrier_eV": 0.61, "interface_energy_J_per_m2": 0.57, "k_mesh": [4, 2, 1], "largest_force_eV_per_angstrom": 0.073, "relaxation_settled": true, "thickest_mixed_layer_angstrom": 0.0, "contact_atoms": 47, "contact_atoms_over_3.6_angstrom_from_the_semiconductors": 29, "structure_from_the_learned_potential": {"lattice_angstrom": [[-7.841, 0.0, 0.0], [-3.921, -11.762, 0.0], [-3.516, -2.034, 39.885]], "species": ["Bi", "Bi", "Bi", "Bi", "Bi", "Er", "Er", "Er", "Er", "Er", "Er", "Ge", "Ge", "Ge", "Ge", "Ge", "Ge", "Si", "Si", "Si", "Si", "Si", "Si", "Ge", "Ge", "Ge", "Ge", "Ge", "Ge", "Si", "Si", "Si", "Si", "Si", "Si", "Ge", "Ge", "Ge", "Ge", "Ge", "Ge", "Si", "Si", "Si", "Si", "Si", "Si", "Ge", "Ge", "Ge", "Ge", "Ge", "Ge", "Si", "Si", "Si", "Si", "Si", "Si", "Ge", "Ge", "Ge", "Ge", "Ge", "Ge", "Si", "Si", "Si", "Si", "Si", "Si", "Ge", "Ge", "Ge", "Ge", "Ge", "Ge", "Si", "Si", "Si", "Si", "Si", "Si", "Ge", "Ge", "Ge", "Ge", "Ge", "Ge", "Si", "Si", "Si", "Si", "Si", "Si", "Ge", "Ge", "Ge", "Ge", "Ge", "Ge", "Si", "Si", "Si", "Si", "Si", "Si", "Ge", "Ge", "Ge", "Ge", "Ge", "Ge", "Er", "Er", "Er", "Er", "Er", "Er", "Bi", "Bi", "Bi", "Bi", "Bi", "Er", "Er", "Er", "Er", "Er", "Bi", "Bi", "Bi", "Bi", "Bi", "Er", "Er", "Er", "Er", "Er", "Bi", "Bi", "Bi", "Bi", "Bi", "Er", "Er", "Er", "Er", "Er"], "cartesian_positions_angstrom": [[-4.027, -7.734, -14.161], [-7.936, -0.667, -14.03], [-4.012, -2.996, -13.962], [-7.898, -5.474, -13.832], [-7.897, -10.02, -13.83], [-9.751, -7.813, -11.923], [-9.79, -11.753, -11.751], [-5.957, -7.829, -11.738], [-1.961, -3.897, -11.692], [-5.917, -11.712, -11.617], [-5.904, -3.941, -11.589], [-3.903, -9.761, -10.609], [-3.907, -5.903, -10.588], [-7.841, -1.953, -10.521], [-3.926, -1.924, -10.497], [-7.856, -5.909, -10.44], [-7.859, -9.755, -10.441], [-9.842, -9.785, -9.067], [-1.996, -5.895, -9.058], [-5.833, -9.78, -9.058], [-5.887, -1.949, -9.043], [-1.953, -1.953, -9.045], [-5.839, -5.9, -9.047], [-5.871, -3.922, -7.641], [-1.966, -3.926, -7.642], [-1.947, 0.014, -7.639], [-9.812, -11.744, -7.639], [-9.816, -7.842, -7.633], [-5.862, -7.842, -7.618], [-7.846, -7.841, -6.252], [-7.842, -3.923, -6.255], [-3.913, -7.841, -6.228], [-3.918, -3.919, -6.244], [-3.922, 0.005, -6.256], [0.002, 0.002, -6.239], [-7.841, -5.881, -4.852], [-7.841, -1.96, -4.852], [-3.921, -5.881, -4.852], [-3.921, -1.96, -4.852], [-7.841, -9.802, -4.852], [-3.921, -9.802, -4.852], [-5.881, -9.802, -3.465], [-5.881, -5.881, -3.465], [-9.802, -9.802, -3.465], [-1.96, -5.881, -3.465], [-1.96, -1.96, -3.465], [-5.881, -1.96, -3.465], [-5.881, -7.841, -2.079], [-5.881, -3.921, -2.079], [-9.802, -7.841, -2.079], [-1.96, -3.921, -2.079], [-5.881, -11.762, -2.079], [-9.802, -11.762, -2.079], [-3.921, -11.762, -0.693], [-3.921, -7.841, -0.693], [-7.841, -11.762, -0.693], [-7.841, -7.841, -0.693], [-7.841, -3.921, -0.693], [-3.921, -3.921, -0.693], [-3.921, -9.802, 0.693], [-3.921, -5.881, 0.693], [-7.841, -9.802, 0.693], [-7.841, -5.881, 0.693], [-7.841, -1.96, 0.693], [-3.921, -1.96, 0.693], [-5.881, -1.96, 2.079], [-9.802, -9.802, 2.079], [-1.96, -1.96, 2.079], [-5.881, -9.802, 2.079], [-5.881, -5.881, 2.079], [-1.96, -5.881, 2.079], [-9.802, -11.762, 3.465], [-9.802, -7.841, 3.465], [-5.881, -11.762, 3.465], [-5.881, -7.841, 3.465], [-5.881, -3.921, 3.465], [-1.96, -3.921, 3.465], [-3.921, -3.921, 4.852], [-7.841, -11.762, 4.852], [-7.841, -3.921, 4.852], [-3.921, -11.762, 4.852], [-3.921, -7.841, 4.852], [-7.841, -7.841, 4.852], [-3.926, -1.958, 6.25], [-7.846, -9.802, 6.255], [-7.839, -1.964, 6.236], [-3.912, -9.802, 6.227], [-3.919, -5.879, 6.238], [-7.846, -5.886, 6.25], [-5.858, -9.806, 7.619], [-5.874, -5.878, 7.63], [-1.951, -1.971, 7.628], [-5.894, -1.951, 7.643], [-9.814, -5.898, 7.644], [-9.823, -9.806, 7.648], [-5.838, -7.845, 9.003], [-1.915, -0.006, 9.002], [-1.964, -3.933, 9.022], [-5.89, -3.916, 9.024], [-9.842, -11.76, 9.048], [-9.841, -7.853, 9.05], [-7.812, -11.754, 10.348], [-7.812, -7.854, 10.354], [-3.928, -3.928, 10.432], [-7.851, -3.919, 10.442], [-3.952, -7.855, 10.528], [-3.951, -11.757, 10.528], [-7.785, -9.811, 11.785], [-3.889, -1.914, 11.819], [-7.811, -5.936, 11.833], [-3.948, -5.858, 11.96], [-7.874, -1.986, 11.97], [-3.992, -9.808, 12.044], [-9.743, -7.888, 12.962], [-9.741, -11.73, 12.98], [-5.853, -3.846, 13.039], [-1.936, -4.009, 13.061], [-5.944, -7.786, 13.285], [-2.033, -0.072, 13.306], [-7.752, -9.779, 15.207], [-3.762, -2.619, 15.263], [-7.678, -5.15, 15.282], [-3.754, -7.438, 15.45], [-7.681, -0.348, 15.467], [-8.948, -7.437, 17.089], [-5.017, -5.041, 17.043], [-1.1, -2.739, 17.053], [-5.03, -0.338, 17.095], [-5.075, -9.767, 17.102], [-2.393, -5.065, 18.851], [-6.312, -2.712, 18.849], [-2.399, -0.377, 18.867], [-10.256, -9.766, 18.862], [-6.316, -7.395, 18.865], [-7.612, -9.764, 20.605], [-3.667, -7.399, 20.637], [-7.594, -5.059, 20.624], [-3.677, -2.717, 20.621], [-7.592, -0.371, 20.636], [-8.878, -7.405, 22.401], [-4.958, -5.052, 22.406], [-1.041, -2.727, 22.398], [-4.961, -0.364, 22.392], [-4.97, -9.759, 22.367], [-2.291, -0.364, 24.155], [-10.181, -9.769, 24.122], [-6.217, -7.398, 24.18], [-2.322, -5.072, 24.212], [-6.246, -2.702, 24.193]]}, "structure_relaxed_in_r2scan": {"lattice_angstrom": [[-7.841, 0.0, 0.0], [-3.921, -11.762, 0.0], [-3.556, -2.036, 39.694]], "species": ["Bi", "Bi", "Bi", "Bi", "Bi", "Er", "Er", "Er", "Er", "Er", "Er", "Ge", "Ge", "Ge", "Ge", "Ge", "Ge", "Si", "Si", "Si", "Si", "Si", "Si", "Ge", "Ge", "Ge", "Ge", "Ge", "Ge", "Si", "Si", "Si", "Si", "Si", "Si", "Ge", "Ge", "Ge", "Ge", "Ge", "Ge", "Si", "Si", "Si", "Si", "Si", "Si", "Ge", "Ge", "Ge", "Ge", "Ge", "Ge", "Si", "Si", "Si", "Si", "Si", "Si", "Ge", "Ge", "Ge", "Ge", "Ge", "Ge", "Si", "Si", "Si", "Si", "Si", "Si", "Ge", "Ge", "Ge", "Ge", "Ge", "Ge", "Si", "Si", "Si", "Si", "Si", "Si", "Ge", "Ge", "Ge", "Ge", "Ge", "Ge", "Si", "Si", "Si", "Si", "Si", "Si", "Ge", "Ge", "Ge", "Ge", "Ge", "Ge", "Si", "Si", "Si", "Si", "Si", "Si", "Ge", "Ge", "Ge", "Ge", "Ge", "Ge", "Er", "Er", "Er", "Er", "Er", "Er", "Bi", "Bi", "Bi", "Bi", "Bi", "Er", "Er", "Er", "Er", "Er", "Bi", "Bi", "Bi", "Bi", "Bi", "Er", "Er", "Er", "Er", "Er", "Bi", "Bi", "Bi", "Bi", "Bi", "Er", "Er", "Er", "Er", "Er"], "cartesian_positions_angstrom": [[-4.013, -7.726, -14.124], [-7.932, -0.657, -14.017], [-4.005, -2.982, -13.936], [-7.9, -5.447, -13.814], [-7.894, -10.031, -13.814], [-9.727, -7.816, -11.908], [-9.796, -11.766, -11.75], [-5.969, -7.844, -11.718], [-1.975, -3.904, -11.653], [-5.918, -11.734, -11.619], [-5.902, -3.945, -11.592], [-3.9, -9.772, -10.621], [-3.91, -5.92, -10.599], [-7.84, -1.951, -10.537], [-3.929, -1.942, -10.509], [-7.854, -5.907, -10.462], [-7.858, -9.766, -10.465], [-9.832, -9.788, -9.061], [-1.988, -5.896, -9.049], [-5.843, -9.788, -9.064], [-5.889, -1.949, -9.032], [-1.957, -1.952, -9.032], [-5.851, -5.894, -9.05], [-5.869, -3.925, -7.642], [-1.97, -3.929, -7.642], [-1.94, 0.016, -7.638], [-9.816, -11.743, -7.639], [-9.824, -7.844, -7.633], [-5.856, -7.844, -7.632], [-7.842, -7.842, -6.262], [-7.84, -3.923, -6.259], [-3.918, -7.842, -6.23], [-3.919, -3.919, -6.244], [-3.92, 0.004, -6.261], [0.004, 0.001, -6.237], [-7.841, -5.881, -4.852], [-7.841, -1.96, -4.852], [-3.921, -5.881, -4.852], [-3.921, -1.96, -4.852], [-7.841, -9.802, -4.852], [-3.921, -9.802, -4.852], [-5.881, -9.802, -3.465], [-5.881, -5.881, -3.465], [-9.802, -9.802, -3.465], [-1.96, -5.881, -3.465], [-1.96, -1.96, -3.465], [-5.881, -1.96, -3.465], [-5.881, -7.841, -2.079], [-5.881, -3.921, -2.079], [-9.802, -7.841, -2.079], [-1.96, -3.921, -2.079], [-5.881, -11.762, -2.079], [-9.802, -11.762, -2.079], [-3.921, -11.762, -0.693], [-3.921, -7.841, -0.693], [-7.841, -11.762, -0.693], [-7.841, -7.841, -0.693], [-7.841, -3.921, -0.693], [-3.921, -3.921, -0.693], [-3.921, -9.802, 0.693], [-3.921, -5.881, 0.693], [-7.841, -9.802, 0.693], [-7.841, -5.881, 0.693], [-7.841, -1.96, 0.693], [-3.921, -1.96, 0.693], [-5.881, -1.96, 2.079], [-9.802, -9.802, 2.079], [-1.96, -1.96, 2.079], [-5.881, -9.802, 2.079], [-5.881, -5.881, 2.079], [-1.96, -5.881, 2.079], [-9.802, -11.762, 3.465], [-9.802, -7.841, 3.465], [-5.881, -11.762, 3.465], [-5.881, -7.841, 3.465], [-5.881, -3.921, 3.465], [-1.96, -3.921, 3.465], [-3.921, -3.921, 4.852], [-7.841, -11.762, 4.852], [-7.841, -3.921, 4.852], [-3.921, -11.762, 4.852], [-3.921, -7.841, 4.852], [-7.841, -7.841, 4.852], [-3.922, -1.959, 6.264], [-7.842, -9.802, 6.266], [-7.838, -1.965, 6.245], [-3.912, -9.802, 6.232], [-3.916, -5.877, 6.247], [-7.842, -5.884, 6.262], [-5.851, -9.804, 7.639], [-5.867, -5.877, 7.653], [-1.945, -1.968, 7.653], [-5.892, -1.96, 7.664], [-9.811, -5.886, 7.665], [-9.822, -9.805, 7.659], [-5.839, -7.846, 9.03], [-1.919, -0.001, 9.03], [-1.946, -3.925, 9.062], [-5.871, -3.922, 9.062], [-9.834, -11.76, 9.06], [-9.826, -7.85, 9.06], [-7.818, -11.756, 10.368], [-7.814, -7.855, 10.375], [-3.905, -3.915, 10.475], [-7.826, -3.932, 10.485], [-3.931, -7.848, 10.533], [-3.936, -11.762, 10.539], [-7.796, -9.81, 11.812], [-3.876, -1.901, 11.882], [-7.793, -5.95, 11.897], [-3.9, -5.86, 12.012], [-7.824, -1.984, 12.024], [-3.942, -9.81, 12.066], [-9.725, -7.887, 12.983], [-9.718, -11.723, 12.993], [-5.813, -3.884, 13.018], [-1.895, -3.968, 13.031], [-5.899, -7.829, 13.169], [-1.99, -0.042, 13.196], [-7.726, -9.77, 15.186], [-3.776, -2.691, 15.259], [-7.692, -5.07, 15.279], [-3.783, -7.431, 15.408], [-7.701, -0.345, 15.422], [-8.968, -7.408, 16.996], [-5.047, -5.052, 17.011], [-1.129, -2.715, 17.015], [-5.046, -0.351, 17.003], [-5.064, -9.766, 17.05], [-2.411, -5.068, 18.802], [-6.331, -2.7, 18.798], [-2.431, -0.364, 18.802], [-10.25, -9.762, 18.806], [-6.35, -7.401, 18.801], [-7.629, -9.761, 20.543], [-3.691, -7.406, 20.544], [-7.617, -5.052, 20.547], [-3.7, -2.717, 20.542], [-7.613, -0.356, 20.542], [-8.909, -7.4, 22.296], [-4.982, -5.053, 22.304], [-1.062, -2.714, 22.295], [-4.992, -0.359, 22.284], [-4.984, -9.754, 22.279], [-2.331, -0.358, 24.044], [-10.206, -9.763, 24.017], [-6.259, -7.393, 24.07], [-2.354, -5.065, 24.088], [-6.279, -2.697, 24.063]]}}, {"contact_face": "(100)", "contact_strains_percent": [-0.8, -0.8], "area_angstrom2": 76.9, "formula": "Bi16Er23Ge45Si40", "electron_barrier_eV": 0.23, "hole_barrier_eV": 0.8, "interface_energy_J_per_m2": 0.78, "k_mesh": [4, 4, 1], "largest_force_eV_per_angstrom": 0.055, "relaxation_settled": true, "thickest_mixed_layer_angstrom": 0.3, "contact_atoms": 39, "contact_atoms_over_3.6_angstrom_from_the_semiconductors": 24, "structure_from_the_learned_potential": {"lattice_angstrom": [[3.921, 7.841, 0.0], [-7.841, 3.921, 0.0], [-5.129, -1.001, 38.87]], "species": ["Er", "Bi", "Bi", "Bi", "Er", "Er", "Er", "Bi", "Er", "Ge", "Ge", "Ge", "Ge", "Ge", "Er", "Si", "Si", "Si", "Si", "Si", "Ge", "Ge", "Ge", "Ge", "Ge", "Si", "Si", "Si", "Si", "Si", "Ge", "Ge", "Ge", "Ge", "Ge", "Si", "Si", "Si", "Si", "Si", "Ge", "Ge", "Ge", "Ge", "Ge", "Si", "Si", "Si", "Si", "Si", "Ge", "Ge", "Ge", "Ge", "Ge", "Si", "Si", "Si", "Si", "Si", "Ge", "Ge", "Ge", "Ge", "Ge", "Si", "Si", "Si", "Si", "Si", "Ge", "Ge", "Ge", "Ge", "Ge", "Si", "Si", "Si", "Si", "Si", "Ge", "Ge", "Ge", "Ge", "Ge", "Si", "Si", "Si", "Si", "Si", "Ge", "Ge", "Ge", "Ge", "Er", "Er", "Er", "Er", "Er", "Ge", "Er", "Er", "Er", "Er", "Bi", "Bi", "Bi", "Bi", "Er", "Er", "Er", "Er", "Bi", "Bi", "Bi", "Bi", "Er", "Er", "Er", "Er", "Bi", "Bi", "Bi", "Bi"], "cartesian_positions_angstrom": [[0.848, 8.835, -13.714], [-1.922, 7.698, -13.41], [1.989, 5.915, -13.515], [-3.884, 3.921, -13.399], [-2.87, 10.552, -13.569], [-4.836, 6.838, -13.448], [-0.828, 4.825, -13.11], [0.011, 1.752, -13.124], [2.654, 7.752, -10.844], [0.001, 8.896, -10.617], [-0.045, 6.044, -10.485], [-3.995, 6.757, -10.552], [-3.797, 9.26, -10.471], [-0.164, 2.933, -10.45], [-4.039, 3.955, -10.292], [-6.002, 6.044, -9.219], [-2.02, 6.022, -9.088], [-1.878, 9.586, -9.091], [-2.057, 2.01, -9.076], [1.942, 5.752, -8.983], [-5.871, 3.927, -7.787], [-2.037, 3.999, -7.664], [2.013, 7.827, -7.651], [-5.914, 7.772, -7.551], [-1.94, 7.814, -7.51], [0.054, 7.835, -6.234], [-3.976, 3.934, -6.263], [-3.933, 7.841, -6.207], [0.049, -0.002, -6.285], [-0.061, 3.925, -6.246], [-3.921, 1.96, -4.852], [-3.921, 5.881, -4.852], [-3.921, 9.802, -4.852], [0.0, 1.96, -4.852], [0.0, 5.881, -4.852], [1.96, 5.881, -3.465], [-1.96, 1.96, -3.465], [-1.96, 5.881, -3.465], [-1.96, 9.802, -3.465], [-5.881, 5.881, -3.465], [1.96, 7.841, -2.079], [-1.96, 3.921, -2.079], [-1.96, 7.841, -2.079], [-5.881, 3.921, -2.079], [1.96, 3.921, -2.079], [-3.921, 7.841, -0.693], [0.0, 0.0, -0.693], [0.0, 3.921, -0.693], [0.0, 7.841, -0.693], [-3.921, 3.921, -0.693], [-3.921, 9.802, 0.693], [0.0, 1.96, 0.693], [0.0, 5.881, 0.693], [-3.921, 1.96, 0.693], [-3.921, 5.881, 0.693], [-1.96, 5.881, 2.079], [-1.96, 9.802, 2.079], [-5.881, 5.881, 2.079], [1.96, 5.881, 2.079], [-1.96, 1.96, 2.079], [-1.96, 7.841, 3.465], [-5.881, 3.921, 3.465], [1.96, 3.921, 3.465], [1.96, 7.841, 3.465], [-1.96, 3.921, 3.465], [0.0, 3.921, 4.852], [0.0, 7.841, 4.852], [-3.921, 3.921, 4.852], [-3.921, 7.841, 4.852], [0.0, 0.0, 4.852], [-0.027, 5.878, 6.246], [-3.928, 1.96, 6.232], [-3.91, 5.873, 6.236], [-3.906, 9.805, 6.247], [0.001, 1.962, 6.251], [1.952, 5.873, 7.598], [-5.86, 5.844, 7.626], [-1.982, 1.979, 7.626], [-1.983, 5.857, 7.672], [-1.941, 9.828, 7.652], [1.969, 3.899, 8.965], [1.985, 7.84, 8.963], [-1.987, 7.851, 9.016], [-2.042, 3.894, 9.086], [-5.816, 3.93, 9.08], [-3.963, 7.958, 10.394], [0.023, 7.784, 10.339], [0.001, 3.819, 10.341], [-7.828, 3.914, 10.387], [-3.936, 3.922, 10.657], [-0.026, 5.791, 11.737], [-4.005, 9.868, 11.869], [-0.062, 9.681, 11.919], [0.083, 1.865, 11.903], [-2.104, 7.644, 12.566], [-5.765, 7.78, 12.663], [1.797, 7.812, 12.815], [-5.976, 3.719, 12.956], [-1.788, 3.712, 12.853], [-3.91, 5.493, 12.704], [0.755, 2.874, 16.133], [-3.251, 4.888, 15.894], [2.723, 6.776, 16.23], [-1.136, 8.752, 16.154], [-2.145, 1.887, 15.626], [-6.146, 3.824, 16.032], [-0.181, 5.827, 15.303], [-4.112, 7.842, 15.586], [-6.086, 3.855, 19.207], [-2.172, 1.9, 19.003], [-4.131, 7.764, 18.917], [-0.224, 5.812, 18.982], [2.712, 6.792, 19.22], [-1.19, 8.745, 19.186], [0.762, 2.888, 19.157], [-3.145, 4.837, 19.014], [-1.193, 8.76, 22.348], [2.74, 6.822, 22.344], [-3.148, 4.853, 22.21], [0.765, 2.856, 22.315], [-4.131, 7.802, 22.068], [-0.201, 5.829, 22.161], [-6.071, 3.841, 22.395], [-2.192, 1.903, 22.222]]}, "structure_relaxed_in_r2scan": {"lattice_angstrom": [[3.921, 7.841, 0.0], [-7.841, 3.921, 0.0], [-5.082, -1.006, 38.612]], "species": ["Er", "Bi", "Bi", "Bi", "Er", "Er", "Er", "Bi", "Er", "Ge", "Ge", "Ge", "Ge", "Ge", "Er", "Si", "Si", "Si", "Si", "Si", "Ge", "Ge", "Ge", "Ge", "Ge", "Si", "Si", "Si", "Si", "Si", "Ge", "Ge", "Ge", "Ge", "Ge", "Si", "Si", "Si", "Si", "Si", "Ge", "Ge", "Ge", "Ge", "Ge", "Si", "Si", "Si", "Si", "Si", "Ge", "Ge", "Ge", "Ge", "Ge", "Si", "Si", "Si", "Si", "Si", "Ge", "Ge", "Ge", "Ge", "Ge", "Si", "Si", "Si", "Si", "Si", "Ge", "Ge", "Ge", "Ge", "Ge", "Si", "Si", "Si", "Si", "Si", "Ge", "Ge", "Ge", "Ge", "Ge", "Si", "Si", "Si", "Si", "Si", "Ge", "Ge", "Ge", "Ge", "Er", "Er", "Er", "Er", "Er", "Ge", "Er", "Er", "Er", "Er", "Bi", "Bi", "Bi", "Bi", "Er", "Er", "Er", "Er", "Bi", "Bi", "Bi", "Bi", "Er", "Er", "Er", "Er", "Bi", "Bi", "Bi", "Bi"], "cartesian_positions_angstrom": [[0.794, 8.804, -13.625], [-1.975, 7.694, -13.329], [1.941, 5.871, -13.425], [-3.931, 3.892, -13.331], [-2.939, 10.546, -13.462], [-4.868, 6.818, -13.386], [-0.888, 4.811, -13.028], [-0.038, 1.739, -13.102], [2.568, 7.769, -10.834], [-0.02, 8.938, -10.591], [-0.062, 6.059, -10.465], [-3.993, 6.827, -10.528], [-3.778, 9.341, -10.458], [-0.191, 2.983, -10.452], [-4.083, 4.022, -10.291], [-6.029, 5.994, -9.248], [-2.037, 6.036, -9.077], [-1.877, 9.618, -9.053], [-2.07, 2.053, -9.114], [1.943, 5.772, -8.985], [-5.862, 3.943, -7.75], [-2.024, 4.005, -7.662], [2.017, 7.857, -7.668], [-5.91, 7.758, -7.588], [-1.946, 7.826, -7.5], [0.055, 7.835, -6.234], [-3.959, 3.928, -6.247], [-3.941, 7.841, -6.204], [0.04, -0.014, -6.275], [-0.037, 3.93, -6.241], [-3.921, 1.96, -4.852], [-3.921, 5.881, -4.852], [-3.921, 9.802, -4.852], [0.0, 1.96, -4.852], [0.0, 5.881, -4.852], [1.96, 5.881, -3.465], [-1.96, 1.96, -3.465], [-1.96, 5.881, -3.465], [-1.96, 9.802, -3.465], [-5.881, 5.881, -3.465], [1.96, 7.841, -2.079], [-1.96, 3.921, -2.079], [-1.96, 7.841, -2.079], [-5.881, 3.921, -2.079], [1.96, 3.921, -2.079], [-3.921, 7.841, -0.693], [0.0, 0.0, -0.693], [0.0, 3.921, -0.693], [0.0, 7.841, -0.693], [-3.921, 3.921, -0.693], [-3.921, 9.802, 0.693], [0.0, 1.96, 0.693], [0.0, 5.881, 0.693], [-3.921, 1.96, 0.693], [-3.921, 5.881, 0.693], [-1.96, 5.881, 2.079], [-1.96, 9.802, 2.079], [-5.881, 5.881, 2.079], [1.96, 5.881, 2.079], [-1.96, 1.96, 2.079], [-1.96, 7.841, 3.465], [-5.881, 3.921, 3.465], [1.96, 3.921, 3.465], [1.96, 7.841, 3.465], [-1.96, 3.921, 3.465], [0.0, 3.921, 4.852], [0.0, 7.841, 4.852], [-3.921, 3.921, 4.852], [-3.921, 7.841, 4.852], [0.0, 0.0, 4.852], [-0.024, 5.874, 6.248], [-3.919, 1.96, 6.228], [-3.916, 5.876, 6.243], [-3.905, 9.805, 6.26], [-0.003, 1.962, 6.258], [1.943, 5.873, 7.612], [-5.865, 5.847, 7.635], [-1.986, 1.978, 7.638], [-1.98, 5.853, 7.673], [-1.921, 9.83, 7.65], [1.952, 3.896, 8.978], [1.953, 7.839, 8.976], [-1.967, 7.854, 9.005], [-2.036, 3.893, 9.106], [-5.807, 3.93, 9.088], [-3.95, 7.905, 10.371], [0.014, 7.78, 10.388], [-0.003, 3.814, 10.372], [-7.838, 3.878, 10.344], [-3.92, 3.912, 10.715], [0.014, 5.776, 11.812], [-4.008, 9.842, 11.833], [-0.021, 9.693, 12.014], [0.07, 1.818, 11.87], [-2.119, 7.614, 12.506], [-5.719, 7.678, 12.605], [1.778, 7.776, 12.877], [-6.023, 3.726, 12.901], [-1.683, 3.688, 12.931], [-3.874, 5.428, 12.782], [0.757, 2.924, 15.953], [-3.272, 4.93, 15.789], [2.722, 6.812, 16.129], [-1.146, 8.8, 16.015], [-2.152, 1.924, 15.646], [-6.152, 3.861, 15.934], [-0.204, 5.877, 15.459], [-4.116, 7.882, 15.521], [-6.088, 3.879, 19.096], [-2.17, 1.925, 18.953], [-4.128, 7.783, 18.861], [-0.236, 5.836, 18.908], [2.714, 6.814, 19.082], [-1.192, 8.775, 19.028], [0.77, 2.903, 18.985], [-3.154, 4.855, 18.906], [-1.202, 8.782, 22.129], [2.729, 6.817, 22.168], [-3.158, 4.848, 22.059], [0.762, 2.879, 22.107], [-4.13, 7.795, 21.967], [-0.21, 5.838, 22.063], [-6.092, 3.857, 22.257], [-2.189, 1.907, 22.111]]}}], "notes_on_the_results": {"notes": ["the search could add or remove atoms at the chemical potentials given, as if from a reservoir, and the interface energy includes what that gained; had the two crystals been their only source, with pure elements left over, the same cells would give 1.40 J/m², or less if those elements reacted in turn"]}, "run_times": ["structure search with the learned potential PET-MAD, 2 runs (124 to 149 atoms): 375 to 723 s each on 16 vCPUs (AMD EPYC, Intel Xeon).", "r²SCAN relaxation in our DFT code, 2 runs (124 to 149 atoms): 154 to 287 s each on 16 vCPUs (AMD EPYC, Intel Xeon).", "r²SCAN single point in our DFT code (149 atoms): 1,387 s on 16 vCPUs (Intel Xeon).", "r²SCAN single point in our DFT code (124 atoms): 232 s on 16 vCPUs (AMD EPYC)."]}